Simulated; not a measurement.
{"pair": "Na–Nb", "atomic_numbers": [11, 41], "series": ["Short-range repulsion between Na and another atom", "Short-range repulsion between Nb and another atom"], "about": "The energy of two neutral atoms as they're pushed together, over that of the separate atoms in the same method. It sets how an ion scatters and slows in plasma etching, sputtering and implantation. Each value is that of the lowest electronic state found with the nuclei at rest. A real collision can be too fast to stay in that state, and can eject electrons, and in a solid the neighbours change the last few eV.", "method": "All-electron calculations in PySCF, spin-unrestricted, with scalar relativity (spin-free X2C), Gaussian nuclei, density fitting and no spin–orbit coupling. The basis is Dyall's uncontracted all-electron triple-zeta one, to which we added even-tempered diffuse functions, and d and f functions in its gaps. It has no counterpoise correction. Of the functionals, r²SCAN is the main one, and only ωB97M-V has a term for dispersion.", "search": "At each distance r²SCAN searched the spins and the numbers of filled σ, π, δ and φ orbitals, in the like double-zeta basis, with real orbitals and the symmetry C2v. It moved one electron at a time, tried the neighbouring distances' configurations and orbitals, and tried opposite spins on the two atoms. The other methods ranked up to twelve of its configurations within 2 eV of its lowest, in that basis. Its own lowest few and each of theirs were then run in the triple-zeta basis, where each method gives its lowest. They all start from r²SCAN's orbitals, so they can miss a state that it puts higher or lacks, as where Hartree–Fock would part the two spins further, or slide into another of the same symmetry. No solution's stability was tested, so one may be a saddle point, and too high. For each free atom, up to eight within 2 eV were run in every method. A d-block atom was also run from every high-spin filling of its s and d orbitals, and of their hybrids. Under about 100 eV, Hartree–Fock then made a like search of its own for the pair, and gives the lower of its two results. MP2 and CCSD(T) weren't run on that search's states.", "correlated_methods": "CCSD(T) is unrestricted MP2 in the triple-zeta basis, plus the difference between CCSD(T) and MP2 in the double-zeta one, without its highest empty orbitals. For the pair it's the lowest over the configurations that are lowest in r²SCAN, ωB97M-V or MP2. A run with an amplitude over 0.6 has broken down, and isn't counted, for the pair or for an atom. CCSD(T) also needs the same Hartree–Fock determinant in both bases. So under 100 eV it isn't given where a jump in the difference between their MP2 correlation energies suggests otherwise, as at about 0.2% of points. MP2 and CCSD(T) correlate the outer 32 of the 52 electrons, and are given only at distances where a gap still lies between those and the rest. In MP2 tests of four heavy pairs that freeze shallow shells, that raised the repulsion by up to 4% at 20 to 110 eV, and by up to 16% at a few eV.", "formulas": "ZBL, Kr–C and Molière aren't calculations of this pair. They're the general screened Coulomb formulas that simulators of sputtering and implantation use, with the last two on Firsov's screening length, as in SDTrimSP's manual (Mutzke et al., report IPP 2019-02).", "numerical_checks": "A sample of 89 pairs was searched again, about twice as widely. Atoms with open d shells are the hardest to search, and there is one such atom in 39 of those pairs, and two in 14. Of the sample's 1845 distances, the second search was over 0.05 eV lower at 5 (at worst by 0.08 eV, for Mg–La at 2.2 Å, or 4% of its energy of 2.11 eV), and the first at 4 (at worst by 0.12 eV, for Br–Zr at 2 Å, or 7.1% of its energy of -1.67 eV). At 24 test geometries of 12 pairs, a much finer grid, exact integrals on the same density, and dropping fewer nearly dependent functions each moved r²SCAN's repulsion by at most 0.004 eV, and at most 0.7%.", "lab_check": "This sort of pair hasn't been checked against measurements, which we have only for pairs of noble gases. Pairs of noble gases missed our check against 26 curves of 14 pairs, which were fitted to the scattering of fast beams between 1954 and 1974, and mostly come from one review (Leonas, Sov. Phys. Usp. 15, 266 (1973)). At the middles of those curves, from 0.4 to 78 eV, r²SCAN's closest approach is off by a mean 5.4% (the mark was 5%, the signed mean is +3.7% and the worst 13%), CCSD(T)'s by 5.4% and the ZBL formula's by 9.7%. In its changes between pairs, of a mean 0.61 Å, r²SCAN is off by 21% (the mark was a third), with the right sign in 219 of the 222 over 0.1 Å.", "doubts": ["Some of these results are doubtful; see the notes after them."], "free_atoms_in_r²SCAN": {"Na": {"spin": 1, "highest_filled_level_eV": -3.11}, "Nb": {"spin": 5, "highest_filled_level_eV": -3.63}}, "energies_eV": [{"distance_Å": 0.2, "r²SCAN": 8528.9, "LDA": 8514.0, "PBE0": 8526.4, "ωB97M-V": 8529.2, "Hartree–Fock": 8539.4, "ZBL": 8373.3, "Kr–C": 8333.8, "Molière": 8074.6}, {"distance_Å": 0.25, "r²SCAN": 5297.7, "LDA": 5285.3, "PBE0": 5295.9, "ωB97M-V": 5298.3, "Hartree–Fock": 5307.2, "MP2": 5300.5, "CCSD(T)": 5301.7, "ZBL": 5198.4, "Kr–C": 5225.1, "Molière": 5158.8}, {"distance_Å": 0.3, "r²SCAN": 3450.7, "LDA": 3440.2, "PBE0": 3449.0, "ωB97M-V": 3450.9, "Hartree–Fock": 3458.5, "MP2": 3451.8, "CCSD(T)": 3452.6, "ZBL": 3413.5, "Kr–C": 3465.8, "Molière": 3518.3}, {"distance_Å": 0.35, "r²SCAN": 2357.6, "LDA": 2348.2, "PBE0": 2356.1, "ωB97M-V": 2357.7, "Hartree–Fock": 2364.4, "MP2": 2358.1, "CCSD(T)": 2358.8, "ZBL": 2336.4, "Kr–C": 2392.2, "Molière": 2512.1}, {"distance_Å": 0.4, "r²SCAN": 1681.8, "LDA": 1673.3, "PBE0": 1680.5, "ωB97M-V": 1681.9, "Hartree–Fock": 1688.3, "MP2": 1682.2, "CCSD(T)": 1682.9, "ZBL": 1651.9, "Kr–C": 1701.6, "Molière": 1853.7}, {"distance_Å": 0.45, "r²SCAN": 1239.0, "LDA": 1231.4, "PBE0": 1237.9, "ωB97M-V": 1239.1, "Hartree–Fock": 1245.1, "MP2": 1239.2, "CCSD(T)": 1240.0, "ZBL": 1198.9, "Kr–C": 1239.6, "Molière": 1401.3}, {"distance_Å": 0.5, "r²SCAN": 924.0, "LDA": 917.4, "PBE0": 922.9, "ωB97M-V": 923.9, "Hartree–Fock": 929.2, "MP2": 923.6, "CCSD(T)": 924.2, "ZBL": 889.1, "Kr–C": 921.1, "Molière": 1078.6}, {"distance_Å": 0.6, "r²SCAN": 512.3, "LDA": 507.2, "PBE0": 511.3, "ωB97M-V": 511.7, "Hartree–Fock": 515.7, "MP2": 511.0, "CCSD(T)": 511.1, "ZBL": 514.6, "Kr–C": 533.4, "Molière": 663.8}, {"distance_Å": 0.7, "r²SCAN": 297.1, "LDA": 292.9, "PBE0": 296.3, "ωB97M-V": 296.4, "Hartree–Fock": 300.0, "MP2": 295.8, "CCSD(T)": 295.8, "ZBL": 313.7, "Kr–C": 324.9, "Molière": 423.0}, {"distance_Å": 0.8, "r²SCAN": 184.4, "LDA": 180.6, "PBE0": 183.7, "ωB97M-V": 183.6, "Hartree–Fock": 187.3, "MP2": 183.3, "CCSD(T)": 183.2, "ZBL": 198.7, "Kr–C": 205.6, "Molière": 276.0}, {"distance_Å": 0.9, "r²SCAN": 121.6, "LDA": 118.1, "PBE0": 120.9, "ωB97M-V": 120.6, "Hartree–Fock": 124.6, "MP2": 120.5, "CCSD(T)": 120.5, "ZBL": 129.7, "Kr–C": 134.1, "Molière": 183.1}, {"distance_Å": 1.0, "r²SCAN": 83.25, "LDA": 79.87, "PBE0": 82.57, "ωB97M-V": 82.27, "Hartree–Fock": 86.5, "MP2": 82.24, "CCSD(T)": 82.24, "ZBL": 86.67, "Kr–C": 89.45, "Molière": 123.1}, {"distance_Å": 1.1, "r²SCAN": 57.58, "LDA": 54.77, "PBE0": 57.32, "ωB97M-V": 56.97, "Hartree–Fock": 60.09, "MP2": 56.91, "CCSD(T)": 56.91, "ZBL": 59.1, "Kr–C": 60.77, "Molière": 83.56}, {"distance_Å": 1.2, "r²SCAN": 38.49, "LDA": 36.52, "PBE0": 38.31, "ωB97M-V": 38.32, "Hartree–Fock": 40.74, "MP2": 38.49, "CCSD(T)": 38.34, "ZBL": 41.02, "Kr–C": 41.88, "Molière": 57.22}, {"distance_Å": 1.3, "r²SCAN": 25.63, "LDA": 23.93, "PBE0": 25.5, "ωB97M-V": 25.43, "Hartree–Fock": 27.58, "MP2": 25.59, "CCSD(T)": 25.4, "ZBL": 28.92, "Kr–C": 29.19, "Molière": 39.46}, {"distance_Å": 1.4, "r²SCAN": 17.1, "LDA": 15.65, "PBE0": 17.02, "ωB97M-V": 16.88, "Hartree–Fock": 18.79, "MP2": 17.06, "CCSD(T)": 16.82, "ZBL": 20.68, "Kr–C": 20.53, "Molière": 27.37}, {"distance_Å": 1.5, "r²SCAN": 11.51, "LDA": 10.27, "PBE0": 11.46, "ωB97M-V": 11.28, "Hartree–Fock": 12.99, "MP2": 11.48, "CCSD(T)": 11.19, "ZBL": 14.98, "Kr–C": 14.54, "Molière": 19.08}, {"distance_Å": 1.6, "r²SCAN": 7.863, "LDA": 6.79, "PBE0": 7.842, "ωB97M-V": 7.612, "Hartree–Fock": 9.176, "MP2": 7.85, "CCSD(T)": 7.522, "ZBL": 10.99, "Kr–C": 10.36, "Molière": 13.36}, {"distance_Å": 1.8, "r²SCAN": 3.884, "LDA": 3.043, "PBE0": 3.882, "ωB97M-V": 3.602, "Hartree–Fock": 4.965, "MP2": 3.897, "CCSD(T)": 3.509, "ZBL": 6.106, "Kr–C": 5.341, "Molière": 6.63}, {"distance_Å": 2.0, "r²SCAN": 1.775, "LDA": 1.249, "PBE0": 1.972, "ωB97M-V": 1.678, "Hartree–Fock": 2.958, "MP2": 1.993, "CCSD(T)": 1.604, "ZBL": 3.526, "Kr–C": 2.794, "Molière": 3.33}, {"distance_Å": 2.2, "r²SCAN": 0.613, "LDA": 0.04, "PBE0": 0.699, "ωB97M-V": 0.373, "Hartree–Fock": 1.685, "MP2": 0.746, "CCSD(T)": 0.309, "ZBL": 2.102, "Kr–C": 1.477, "Molière": 1.689}, {"distance_Å": 2.4, "r²SCAN": 0.009, "LDA": -0.648, "PBE0": -0.046, "ωB97M-V": -0.365, "Hartree–Fock": 0.882, "MP2": 0.032, "CCSD(T)": -0.416, "ZBL": 1.286, "Kr–C": 0.788, "Molière": 0.864}, {"distance_Å": 2.6, "r²SCAN": -0.366, "LDA": -1.003, "PBE0": -0.453, "ωB97M-V": -0.754, "Hartree–Fock": 0.408, "MP2": -0.342, "CCSD(T)": -0.791, "ZBL": 0.804, "Kr–C": 0.424, "Molière": 0.445}], "closest_approach": {"about": "The turning point of a head-on collision with that energy in the centre-of-mass frame, by interpolating each method's energies.", "values": [{"energy_eV": 1, "distance_Å": {"r²SCAN": 2.118, "LDA": 2.035, "PBE0": 2.143, "ωB97M-V": 2.092, "Hartree–Fock": 2.363, "MP2": 2.15, "CCSD(T)": 2.081, "ZBL": 2.506, "Kr–C": 2.324, "Molière": 2.356}, "formulas'_errors_in_%_of_r²SCAN's_distance": {"ZBL": 18.3, "Kr–C": 9.7, "Molière": 11.2}, "of_the_methods_but_Hartree–Fock": {"spread_in_%_of_r²SCAN's_distance": 5.4, "against_ZBL": "all stop the atoms closer together"}}, {"energy_eV": 3, "distance_Å": {"r²SCAN": 1.87, "LDA": 1.803, "PBE0": 1.879, "ωB97M-V": 1.851, "Hartree–Fock": 1.995, "MP2": 1.881, "CCSD(T)": 1.843, "ZBL": 2.061, "Kr–C": 1.978, "Molière": 2.031}, "formulas'_errors_in_%_of_r²SCAN's_distance": {"ZBL": 10.3, "Kr–C": 5.8, "Molière": 8.6}, "of_the_methods_but_Hartree–Fock": {"spread_in_%_of_r²SCAN's_distance": 4.1, "against_ZBL": "all stop the atoms closer together"}}, {"energy_eV": 10, "distance_Å": {"r²SCAN": 1.536, "LDA": 1.506, "PBE0": 1.535, "ωB97M-V": 1.53, "Hartree–Fock": 1.574, "MP2": 1.536, "CCSD(T)": 1.528, "ZBL": 1.631, "Kr–C": 1.611, "Molière": 1.682}, "formulas'_errors_in_%_of_r²SCAN's_distance": {"ZBL": 6.2, "Kr–C": 4.8, "Molière": 9.5}, "of_the_methods_but_Hartree–Fock": {"spread_in_%_of_r²SCAN's_distance": 2.0, "against_ZBL": "all stop the atoms closer together"}}, {"energy_eV": 30, "distance_Å": {"r²SCAN": 1.261, "LDA": 1.247, "PBE0": 1.26, "ωB97M-V": 1.26, "Hartree–Fock": 1.278, "MP2": 1.261, "CCSD(T)": 1.26, "ZBL": 1.289, "Kr–C": 1.292, "Molière": 1.375}, "formulas'_errors_in_%_of_r²SCAN's_distance": {"ZBL": 2.2, "Kr–C": 2.5, "Molière": 9.0}, "of_the_methods_but_Hartree–Fock": {"spread_in_%_of_r²SCAN's_distance": 1.1, "against_ZBL": "all stop the atoms closer together"}}, {"energy_eV": 100, "distance_Å": {"r²SCAN": 0.951, "LDA": 0.942, "PBE0": 0.949, "ωB97M-V": 0.948, "Hartree–Fock": 0.96, "MP2": 0.948, "CCSD(T)": 0.948, "ZBL": 0.964, "Kr–C": 0.972, "Molière": 1.053}, "formulas'_errors_in_%_of_r²SCAN's_distance": {"ZBL": 1.4, "Kr–C": 2.2, "Molière": 10.8}, "of_the_methods_but_Hartree–Fock": {"spread_in_%_of_r²SCAN's_distance": 1.0, "against_ZBL": "all stop the atoms closer together"}}, {"energy_eV": 300, "distance_Å": {"r²SCAN": 0.698, "LDA": 0.695, "PBE0": 0.698, "ωB97M-V": 0.698, "Hartree–Fock": 0.7, "MP2": 0.697, "CCSD(T)": 0.697, "ZBL": 0.709, "Kr–C": 0.717, "Molière": 0.78}, "formulas'_errors_in_%_of_r²SCAN's_distance": {"ZBL": 1.6, "Kr–C": 2.7, "Molière": 11.7}, "of_the_methods_but_Hartree–Fock": {"spread_in_%_of_r²SCAN's_distance": 0.4, "against_ZBL": "all stop the atoms closer together"}}, {"energy_eV": 1000, "distance_Å": {"r²SCAN": 0.4866, "LDA": 0.4854, "PBE0": 0.4864, "ωB97M-V": 0.4866, "Hartree–Fock": 0.4875, "MP2": 0.4866, "CCSD(T)": 0.4867, "ZBL": 0.4799, "Kr–C": 0.4859, "Molière": 0.515}, "formulas'_errors_in_%_of_r²SCAN's_distance": {"ZBL": -1.4, "Kr–C": -0.1, "Molière": 5.8}, "of_the_methods_but_Hartree–Fock": {"spread_in_%_of_r²SCAN's_distance": 0.3, "against_ZBL": "all stop the atoms farther apart"}}, {"energy_eV": 3000, "distance_Å": {"r²SCAN": 0.3177, "LDA": 0.3173, "PBE0": 0.3176, "ωB97M-V": 0.3177, "Hartree–Fock": 0.318, "MP2": 0.3177, "CCSD(T)": 0.3178, "ZBL": 0.3165, "Kr–C": 0.3189, "Molière": 0.3229}, "formulas'_errors_in_%_of_r²SCAN's_distance": {"ZBL": -0.4, "Kr–C": 0.4, "Molière": 1.6}, "of_the_methods_but_Hartree–Fock": {"spread_in_%_of_r²SCAN's_distance": 0.2, "against_ZBL": "all stop the atoms farther apart"}}]}, "momentum_transfer_cross_section": {"about": "The classical scattering integral of 1 − cos θ over the impact area, at that energy in the centre-of-mass frame, by our own quadrature. A calculated curve counts only where it's positive, so the pair's attraction is left out. The nuclear stopping is the energy that the moving atom loses to one at rest, integrated over the impact area, and so is that area times half its loss in a head-on collision. It's for the elements' mean masses, and leaves out electronic stopping.", "values": [{"energy_eV": 100, "area_Å²": {"r²SCAN": 3.46, "LDA": 3.39, "PBE0": 3.45, "ωB97M-V": 3.44, "Hartree–Fock": 3.52, "MP2": 3.44, "CCSD(T)": 3.44, "ZBL": 3.5, "Kr–C": 3.56, "Molière": 4.13}, "formulas'_errors_in_%_of_r²SCAN's_area": {"ZBL": 1.3, "Kr–C": 3.0, "Molière": 19.6}, "nuclear_stopping": {"Na on Nb": {"energy_in_the_laboratory_eV": 125, "eV_Å²": {"r²SCAN": 137.0, "ZBL": 139.0}}, "Nb on Na": {"energy_in_the_laboratory_eV": 504, "eV_Å²": {"r²SCAN": 554.0, "ZBL": 562.0}}}}, {"energy_eV": 300, "area_Å²": {"r²SCAN": 1.9, "LDA": 1.88, "PBE0": 1.9, "ωB97M-V": 1.9, "Hartree–Fock": 1.92, "MP2": 1.9, "CCSD(T)": 1.9, "ZBL": 1.97, "Kr–C": 2.01, "Molière": 2.38}, "formulas'_errors_in_%_of_r²SCAN's_area": {"ZBL": 3.2, "Kr–C": 5.4, "Molière": 25.1}, "nuclear_stopping": {"Na on Nb": {"energy_in_the_laboratory_eV": 374, "eV_Å²": {"r²SCAN": 227.0, "ZBL": 234.0}}, "Nb on Na": {"energy_in_the_laboratory_eV": 1512, "eV_Å²": {"r²SCAN": 916.0, "ZBL": 946.0}}}}, {"energy_eV": 1000, "area_Å²": {"r²SCAN": 0.949, "LDA": 0.944, "PBE0": 0.948, "ωB97M-V": 0.949, "Hartree–Fock": 0.952, "MP2": 0.948, "CCSD(T)": 0.948, "ZBL": 0.944, "Kr–C": 0.968, "Molière": 1.12}, "formulas'_errors_in_%_of_r²SCAN's_area": {"ZBL": -0.5, "Kr–C": 1.9, "Molière": 18.2}, "nuclear_stopping": {"Na on Nb": {"energy_in_the_laboratory_eV": 1247, "eV_Å²": {"r²SCAN": 377.0, "ZBL": 375.0}}, "Nb on Na": {"energy_in_the_laboratory_eV": 5041, "eV_Å²": {"r²SCAN": 1520.0, "ZBL": 1510.0}}}}, {"energy_eV": 3000, "area_Å²": {"r²SCAN": 0.441, "LDA": 0.439, "PBE0": 0.441, "ωB97M-V": 0.441, "Hartree–Fock": 0.442, "MP2": 0.441, "CCSD(T)": 0.441, "ZBL": 0.435, "Kr–C": 0.444, "Molière": 0.478}, "formulas'_errors_in_%_of_r²SCAN's_area": {"ZBL": -1.4, "Kr–C": 0.7, "Molière": 8.5}, "nuclear_stopping": {"Na on Nb": {"energy_in_the_laboratory_eV": 3742, "eV_Å²": {"r²SCAN": 525.0, "ZBL": 517.0}}, "Nb on Na": {"energy_in_the_laboratory_eV": 15124, "eV_Å²": {"r²SCAN": 2120.0, "ZBL": 2090.0}}}}]}, "electronic_states": {"about": "In r²SCAN. The screening is the energy as a share of the bare nuclei's repulsion. The spin is the excess of electrons with one spin over those with the other, or 2S. Where S² is well over S(S + 1), the determinant mixes several spin states, and its spin needn't be the true ground state's. Other methods' spins are given where their lowest configuration's differs. A dipole is positive if the second atom's end is. The next configuration's energy is over the lowest's, and is given only where one that was run lies within 1 eV. It has to differ in its numbers of σ, π, δ or φ electrons, or of doubly filled orbitals.", "values": [{"distance_Å": 0.2, "screening": 0.263, "electrons": "23 σ, 21 π, 8 δ", "spin": 2, "S²": 2.0, "highest_filled_level_eV": -3.29, "dipole_D": 0.26, "spin_in_other_methods": {"LDA": 0, "PBE0": 0, "ωB97M-V": 0}, "next_configuration_eV": 0.01, "starts_tried": 12}, {"distance_Å": 0.25, "screening": 0.204, "electrons": "22 σ, 22 π, 8 δ", "spin": 2, "S²": 2.01, "highest_filled_level_eV": -2.08, "dipole_D": 3.88, "next_configuration_eV": 0.57, "starts_tried": 12}, {"distance_Å": 0.3, "screening": 0.159, "electrons": "22 σ, 22 π, 8 δ", "spin": 2, "S²": 2.0, "highest_filled_level_eV": -2.76, "dipole_D": 3.39, "starts_tried": 12}, {"distance_Å": 0.35, "screening": 0.127, "electrons": "22 σ, 22 π, 8 δ", "spin": 2, "S²": 2.01, "highest_filled_level_eV": -2.86, "dipole_D": 4.23, "starts_tried": 11}, {"distance_Å": 0.4, "screening": 0.104, "electrons": "22 σ, 22 π, 8 δ", "spin": 2, "S²": 2.01, "highest_filled_level_eV": -2.81, "dipole_D": 5.23, "next_configuration_eV": 0.88, "starts_tried": 11}, {"distance_Å": 0.45, "screening": 0.0859, "electrons": "22 σ, 22 π, 8 δ", "spin": 2, "S²": 2.01, "highest_filled_level_eV": -2.71, "dipole_D": 5.93, "next_configuration_eV": 0.37, "starts_tried": 12}, {"distance_Å": 0.5, "screening": 0.0711, "electrons": "23 σ, 21 π, 8 δ", "spin": 2, "S²": 2.01, "highest_filled_level_eV": -3.39, "dipole_D": -2.01, "next_configuration_eV": 0.05, "starts_tried": 13}, {"distance_Å": 0.6, "screening": 0.0473, "electrons": "24 σ, 20 π, 8 δ", "spin": 0, "S²": 0.0, "highest_filled_level_eV": -4.18, "dipole_D": 2.21, "next_configuration_eV": 0.56, "starts_tried": 9}, {"distance_Å": 0.7, "screening": 0.032, "electrons": "24 σ, 20 π, 8 δ", "spin": 0, "S²": 0.0, "highest_filled_level_eV": -4.37, "dipole_D": 2.2, "next_configuration_eV": 0.9, "starts_tried": 13}, {"distance_Å": 0.8, "screening": 0.0227, "electrons": "24 σ, 20 π, 8 δ", "spin": 0, "S²": 0.0, "highest_filled_level_eV": -4.48, "dipole_D": 1.7, "starts_tried": 14}, {"distance_Å": 0.9, "screening": 0.0168, "electrons": "24 σ, 20 π, 8 δ", "spin": 0, "S²": 0.0, "highest_filled_level_eV": -4.6, "dipole_D": 1.09, "starts_tried": 15}, {"distance_Å": 1.0, "screening": 0.0128, "electrons": "24 σ, 20 π, 8 δ", "spin": 0, "S²": 0.0, "highest_filled_level_eV": -3.94, "dipole_D": 0.54, "starts_tried": 16}, {"distance_Å": 1.1, "screening": 0.00975, "electrons": "24 σ, 22 π, 6 δ", "spin": 4, "S²": 6.19, "highest_filled_level_eV": -3.34, "dipole_D": -0.61, "spin_in_other_methods": {"LDA": 0, "PBE0": 0, "ωB97M-V": 0, "MP2": 0, "CCSD(T)": 0}, "next_configuration_eV": 0.12, "starts_tried": 21}, {"distance_Å": 1.2, "screening": 0.00711, "electrons": "24 σ, 22 π, 6 δ", "spin": 4, "S²": 6.18, "highest_filled_level_eV": -3.81, "dipole_D": -0.35, "starts_tried": 16}, {"distance_Å": 1.3, "screening": 0.00513, "electrons": "24 σ, 22 π, 6 δ", "spin": 4, "S²": 6.17, "highest_filled_level_eV": -3.89, "dipole_D": -0.18, "starts_tried": 17}, {"distance_Å": 1.4, "screening": 0.00369, "electrons": "24 σ, 22 π, 6 δ", "spin": 4, "S²": 6.18, "highest_filled_level_eV": -3.76, "dipole_D": -0.07, "starts_tried": 17}, {"distance_Å": 1.5, "screening": 0.00266, "electrons": "24 σ, 22 π, 6 δ", "spin": 4, "S²": 6.2, "highest_filled_level_eV": -3.67, "dipole_D": -0.01, "starts_tried": 16}, {"distance_Å": 1.6, "screening": 0.00194, "electrons": "24 σ, 22 π, 6 δ", "spin": 4, "S²": 6.22, "highest_filled_level_eV": -3.61, "dipole_D": 0.01, "next_configuration_eV": 0.94, "starts_tried": 16}, {"distance_Å": 1.8, "screening": 0.00108, "electrons": "24 σ, 22 π, 6 δ", "spin": 4, "S²": 6.27, "highest_filled_level_eV": -3.56, "dipole_D": -0.1, "next_configuration_eV": 0.16, "starts_tried": 21}, {"distance_Å": 2.0, "screening": 0.000547, "electrons": "24 σ, 22 π, 6 δ", "spin": 6, "S²": 12.0, "highest_filled_level_eV": -2.78, "dipole_D": -2.83, "spin_in_other_methods": {"LDA": 4, "PBE0": 4, "ωB97M-V": 4, "Hartree–Fock": 4, "CCSD(T)": 4}, "next_configuration_eV": 0.22, "starts_tried": 21}, {"distance_Å": 2.2, "screening": 0.000208, "electrons": "24 σ, 22 π, 6 δ", "spin": 6, "S²": 12.0, "highest_filled_level_eV": -2.56, "dipole_D": -2.89, "spin_in_other_methods": {"LDA": 4, "PBE0": 4, "ωB97M-V": 4, "Hartree–Fock": 4, "MP2": 4, "CCSD(T)": 4}, "next_configuration_eV": 0.16, "starts_tried": 21}, {"distance_Å": 2.4, "screening": 3.34e-06, "electrons": "24 σ, 22 π, 6 δ", "spin": 6, "S²": 12.0, "highest_filled_level_eV": -2.44, "dipole_D": -3.07, "spin_in_other_methods": {"LDA": 4, "PBE0": 4, "ωB97M-V": 4, "Hartree–Fock": 4, "MP2": 4, "CCSD(T)": 4}, "next_configuration_eV": 0.03, "starts_tried": 20}, {"distance_Å": 2.6, "screening": -0.000147, "electrons": "25 σ, 22 π, 5 δ", "spin": 4, "S²": 6.25, "highest_filled_level_eV": -3.41, "dipole_D": -1.67, "next_configuration_eV": 0.07, "starts_tried": 20}]}, "convergence_with_the_basis": [{"distance_Å": 0.3, "r²SCAN_eV": {"double_zeta": 3471.8, "triple_zeta": 3450.7, "quadruple_zeta": 3448.7}, "triple_over_quadruple_in_%": 0.1}, {"distance_Å": 0.7, "r²SCAN_eV": {"double_zeta": 299.1, "triple_zeta": 297.1, "quadruple_zeta": 296.7}, "triple_over_quadruple_in_%": 0.1}, {"distance_Å": 1.3, "r²SCAN_eV": {"double_zeta": 25.8, "triple_zeta": 25.63, "quadruple_zeta": 25.58}, "triple_over_quadruple_in_%": 0.2}, {"distance_Å": 1.8, "r²SCAN_eV": {"double_zeta": 3.912, "triple_zeta": 3.884, "quadruple_zeta": 3.878}, "triple_over_quadruple_in_%": 0.1}], "against_VASP": {"about": "How close VASP's PAW files can come. These are other runs than those above: r²SCAN without spin and with Fermi smearing of 0.3 eV, for the pair and its atoms, so that both codes treat spin and occupations alike. The values are free energies. VASP had its PBE-made files, a cubic box of 11 Å and the stated cutoff. Its error is against PySCF with all electrons, and includes those of its frozen cores, its overlapping spheres, its cutoff and its box, and that of PySCF's basis. The box's reached 3.5% in tests with Cs, at 3 eV. VASP's error is given as a percentage only where the all-electron repulsion is over 3 eV. A null is a run that didn't converge or finish, as VASP's may not where its spheres overlap far.", "values": [{"distance_Å": 0.8, "all_electrons_eV": 182.5, "VASP_eV": {"Na and Nb_pv at 400 eV": 13.72, "Na_pv and Nb_sv at 400 eV": 147.2, "Na_sv_GW and Nb_sv_GW at 900 eV": 253.7}, "error_in_%": {"Na and Nb_pv at 400 eV": -92.5, "Na_pv and Nb_sv at 400 eV": -19.4, "Na_sv_GW and Nb_sv_GW at 900 eV": 39.0}}, {"distance_Å": 0.9, "all_electrons_eV": 119.7, "VASP_eV": {"Na and Nb_pv at 400 eV": 10.11, "Na_pv and Nb_sv at 400 eV": 98.42, "Na_sv_GW and Nb_sv_GW at 900 eV": 157.1}, "error_in_%": {"Na and Nb_pv at 400 eV": -91.5, "Na_pv and Nb_sv at 400 eV": -17.8, "Na_sv_GW and Nb_sv_GW at 900 eV": 31.3}}, {"distance_Å": 1.0, "all_electrons_eV": 81.29, "VASP_eV": {"Na and Nb_pv at 400 eV": 10.74, "Na_pv and Nb_sv at 400 eV": 66.69, "Na_sv_GW and Nb_sv_GW at 900 eV": 98.0}, "error_in_%": {"Na and Nb_pv at 400 eV": -86.8, "Na_pv and Nb_sv at 400 eV": -18.0, "Na_sv_GW and Nb_sv_GW at 900 eV": 20.6}}, {"distance_Å": 1.1, "all_electrons_eV": 55.73, "VASP_eV": {"Na and Nb_pv at 400 eV": 12.51, "Na_pv and Nb_sv at 400 eV": 44.4, "Na_sv_GW and Nb_sv_GW at 900 eV": 62.15}, "error_in_%": {"Na and Nb_pv at 400 eV": -77.5, "Na_pv and Nb_sv at 400 eV": -20.3, "Na_sv_GW and Nb_sv_GW at 900 eV": 11.5}}, {"distance_Å": 1.2, "all_electrons_eV": 37.88, "VASP_eV": {"Na and Nb_pv at 400 eV": 13.41, "Na_pv and Nb_sv at 400 eV": 30.06, "Na_sv_GW and Nb_sv_GW at 900 eV": 40.15}, "error_in_%": {"Na and Nb_pv at 400 eV": -64.6, "Na_pv and Nb_sv at 400 eV": -20.6, "Na_sv_GW and Nb_sv_GW at 900 eV": 6.0}}, {"distance_Å": 1.3, "all_electrons_eV": 25.4, "VASP_eV": {"Na and Nb_pv at 400 eV": 12.62, "Na_pv and Nb_sv at 400 eV": 21.19, "Na_sv_GW and Nb_sv_GW at 900 eV": 26.23}, "error_in_%": {"Na and Nb_pv at 400 eV": -50.3, "Na_pv and Nb_sv at 400 eV": -16.6, "Na_sv_GW and Nb_sv_GW at 900 eV": 3.3}}, {"distance_Å": 1.4, "all_electrons_eV": 16.86, "VASP_eV": {"Na and Nb_pv at 400 eV": 10.64, "Na_pv and Nb_sv at 400 eV": 15.23, "Na_sv_GW and Nb_sv_GW at 900 eV": 17.29}, "error_in_%": {"Na and Nb_pv at 400 eV": -36.9, "Na_pv and Nb_sv at 400 eV": -9.6, "Na_sv_GW and Nb_sv_GW at 900 eV": 2.5}}, {"distance_Å": 1.5, "all_electrons_eV": 11.12, "VASP_eV": {"Na and Nb_pv at 400 eV": 8.28, "Na_pv and Nb_sv at 400 eV": 10.84, "Na_sv_GW and Nb_sv_GW at 900 eV": 11.49}, "error_in_%": {"Na and Nb_pv at 400 eV": -25.5, "Na_pv and Nb_sv at 400 eV": -2.5, "Na_sv_GW and Nb_sv_GW at 900 eV": 3.3}}, {"distance_Å": 1.6, "all_electrons_eV": 7.317, "VASP_eV": {"Na and Nb_pv at 400 eV": 6.069, "Na_pv and Nb_sv at 400 eV": 7.484, "Na_sv_GW and Nb_sv_GW at 900 eV": 7.669}, "error_in_%": {"Na and Nb_pv at 400 eV": -17.1, "Na_pv and Nb_sv at 400 eV": 2.3, "Na_sv_GW and Nb_sv_GW at 900 eV": 4.8}}, {"distance_Å": 1.8, "all_electrons_eV": 3.139, "VASP_eV": {"Na and Nb_pv at 400 eV": 2.848, "Na_pv and Nb_sv at 400 eV": 3.234, "Na_sv_GW and Nb_sv_GW at 900 eV": 3.374}, "error_in_%": {"Na and Nb_pv at 400 eV": -9.3, "Na_pv and Nb_sv at 400 eV": 3.0, "Na_sv_GW and Nb_sv_GW at 900 eV": 7.5}}, {"distance_Å": 2.0, "all_electrons_eV": 1.192, "VASP_eV": {"Na and Nb_pv at 400 eV": 1.073, "Na_pv and Nb_sv at 400 eV": 1.199, "Na_sv_GW and Nb_sv_GW at 900 eV": 1.318}}]}, "notes_on_the_results": {"doubts": ["At 1.6, 1.8, 2, 2.2, 2.4, 2.6 Å a coupled-cluster amplitude is over 0.25, so one determinant describes the pair poorly, and MP2 and CCSD(T) are less sure there."]}, "run_times": ["a free atom's levels in PySCF, in r²SCAN and then Hartree–Fock, to choose its frozen core, 2 runs (1 atoms): 3 to 13 s each on 16 vCPUs (AMD EPYC).", "all-electron runs of a free atom in PySCF: a search of its configurations in r²SCAN, and then LDA, PBE0, ωB97M-V, Hartree–Fock, MP2 and CCSD(T), 2 runs (1 atoms): 14 to 364 s each on 16 vCPUs (AMD EPYC).", "all-electron runs of the pair at each distance in PySCF: a search of its configurations in r²SCAN, and then LDA, PBE0, ωB97M-V, Hartree–Fock, MP2 and CCSD(T) (2 atoms): 3,402 s on 32 vCPUs (AMD EPYC).", "a search of the pair's configurations, in all-electron Hartree–Fock in PySCF (2 atoms): 970 s on 16 vCPUs (Intel Xeon).", "all-electron runs of a free atom in PySCF, from each high-spin filling of its s and d orbitals: r²SCAN, LDA, PBE0, ωB97M-V, Hartree–Fock, MP2 and CCSD(T) (1 atoms): 454 s on 16 vCPUs (Intel Xeon).", "all-electron r²SCAN single points without spin in PySCF, of the pair and its atoms (2 atoms): 86 s on 16 vCPUs (AMD EPYC)."]}